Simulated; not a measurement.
{"subject": "Diffusion of one W adatom on 4H-SiC(0001), with one H on each top Si atom", "series": ["Adatoms on 4H-SiC(0001), with one H on each top Si atom, in which the adatom changes"], "substrate": "The cell has C₄₈H₂₄Si₄₈ and one adatom, in 10.65 × 10.65 Å at 120°, and is 26.3 Å high. The slab was cut from the bulk crystal, with 4 bilayers and an H-capped back. The lowest bilayer and its H are held. Its lattice constants are r²SCAN+rVV10's. It ends on a hexagonally stacked bilayer, which is one of this polytype's two sorts of terrace. The clean slab was relaxed in each semilocal method, also from one random shake, which found nothing lower by over 0.02 eV.", "method": {"r²SCAN+rVV10": "Plane-wave PAW in the DFT code, with a cutoff of 510 eV (the middle of a smooth one), 2 × 2 k-points centred on Γ, Gaussian smearing of 0.01 eV extrapolated to zero, and a dipole correction. Spin is collinear, with a free moment. Each site and saddle is converged to 0.03 eV/Å on DFT's own forces, and each saddle's DFT curvature along its path is negative or nearly zero, unless a doubt says otherwise. Forces had an SCF tolerance of 1e-6 eV an atom, which is looser than the default. Each energy had the default, and the program's search for lower electronic states.", "rev-vdW-DF2": "Converged in the same way in the same cell, with a cutoff of 510 eV. r²SCAN+rVV10's points didn't give its barriers, so it had a search of its own, from those paths.", "PBEsol": "Converged in the same way in the same cell, with a cutoff of 510 eV. r²SCAN+rVV10's points didn't give its barriers, so it had a search of its own, from those paths.", "HSE06+D3(BJ)": "Single points on r²SCAN+rVV10's structures, at 510 eV, with the search for lower electronic states. D3 has its published weights, under which its coefficients can jump along a path, so the barriers are HSE06's without it. Only each route's highest saddle was repeated.", "search": "The learned potential PET-MAD-S v1.6.0, corrected to this case's 320 r²SCAN+rVV10 points, proposed the structures. From 6 unlike places it found 11 sites and traced 91 paths between sites. Exchange with the surface's atoms isn't covered. Every energy here is DFT's, but which sites a saddle joins, and the stability of each point in other directions, rest on that corrected potential. Two uncorrected potentials also relaxed starts on and between the surface's caps, and gave no new low site. Routes that stop at a minimum beneath the surface weren't sought.", "left_out": "The energies have no zero-point or thermal part, and no spin–orbit coupling. The cell is neutral, and the surface has no defects but those named."}, "known_errors": ["Against 87 measured barriers on flat faces, mostly of metals, r²SCAN+rVV10's median error is 26% (0.08 eV), more often too high than too low, which misses our mark of 20%. Between cases that share an adatom or a substrate and differ by over 0.1 eV, it has the right order in 169 of 186 pairs, with a mean error of 47% of the mean difference. The measurements have errors too, and those of different laboratories sometimes differ severalfold. Only 9 of them aren't on metals (Ge(001), Si(001), TiO2(110), graphene), and there the median error is 31% (0.09 eV), or 26% in PBEsol.", "Against 26 measured adsorption energies of metal atoms, nearly all on metals, r²SCAN+rVV10's median error is 26% (0.53 eV; always guessing the measured median gives 15%), and it binds too strongly in 21. That misses our mark of 10%.", "A harder search from other starts, begun on another potential, was made for 19 random cases of this sort (4 slower ones, on the less symmetric faces above all, had not ended, and may do worse). It changed 1 of 18 barriers by over 0.03 eV (+0.12 eV), and 3 more had a value in only one of the searches. Rearranged structures are only met by chance, and it met one over 0.1 eV below the usual search's lowest in 4 of those cases. In one its lowest site was 0.1 eV (3%) lower.", "Thicker or wider slabs of this sort weren't tried with an adatom."], "meanings": "An adsorption energy is from the clean slab and the free atom, and is negative where the atom binds. A barrier for hopping is the highest saddle on the lowest route that was found from the adatom's lowest site to a copy of it, less that site's energy. A structure counts as rearranged, and not as a site, if an atom of the slab has left its place, or if the adatom lies over 2 Å below where it would touch the slab from above (by covalent radii). Hydrogen isn't counted in that height, and at a site the hydrogens may have turned, and one may have left its atom, by up to 4.2 Å.", "doubts": ["Some of these results are doubtful; see the notes after them."], "energies_eV": {"adsorption energy": {"r²SCAN+rVV10": -2.856, "PBEsol": -4.16, "HSE06+D3(BJ)": -3.056}}, "not_found": ["r²SCAN+rVV10 has no barrier for hopping in the easiest direction, as it didn't converge on a saddle at the top of the path.", "rev-vdW-DF2 has no barrier for hopping in the easiest direction, as the starts that were followed sank or reacted on the learned potential. That is no proof that DFT has no site on the surface.", "PBEsol has no barrier for hopping in the easiest direction, as its search ended with no route whose site and highest saddle it had both matched to converged ones."], "agreement_between_methods": ["The adsorption energy spans 1.304 eV among these 3 methods, or 39% of their mean size.", "They agree on the sign of each energy that more than one of them gives."], "sites_and_saddles_in_r²SCAN+rVV10": {"lowest site": {"nearest_neighbours_A": "2 H at 1.67, 1 H at 1.75, 1 C at 2.45, 1 Si at 2.47, 2 Si at 2.48", "height_over_the_clean_slab's_outermost_atom_A": 0.26, "most_displaced_atom_of_the_slab": "H, by 2.77 Å, with its neighbours 1 W at 1.75 Å", "adatom's_Bader_charge_e": 0.84, "adatom's_Hirshfeld_moment_muB": 0.0, "highest_filled_and_lowest_empty_level_at_the_sampled_k_points_from_the_vacuum_eV": {"r²SCAN+rVV10": [-5.59, -3.87], "HSE06+D3(BJ)": [-5.92, -3.45]}, "atoms_around_the_adatom_A": "W 0.00 0.00 0.00; H 1.59 0.08 -0.50; H -0.87 -1.34 -0.49; H -0.08 0.14 1.74; C 0.00 0.00 -2.45; Si 0.88 -1.52 -1.73; Si 0.81 1.55 -1.76; Si -1.75 0.07 -1.76; H -1.81 3.13 -0.25; H 3.64 0.02 -0.27; H -1.84 -3.14 -0.27; C 2.63 1.57 -2.34; C -2.67 -1.49 -2.34; C 2.66 -1.52 -2.36; C -0.01 -3.06 -2.36; C -0.02 3.11 -2.37; C -2.68 1.58 -2.37; Si 3.55 0.03 -1.76; Si -1.80 -3.06 -1.76; Si -1.79 3.11 -1.74"}, "other site 1": {"energy_over_the_lowest_site_eV": 0.04, "nearest_neighbours_A": "1 H at 1.73, 2 H at 1.76, 1 Si at 2.43, 1 C at 2.49, 1 Si at 2.52, 1 Si at 2.53", "height_over_the_clean_slab's_outermost_atom_A": 0.27, "most_displaced_atom_of_the_slab": "H, by 2.54 Å, with its neighbours 1 W at 1.73 Å", "adatom's_Bader_charge_e": 0.78, "adatom's_Hirshfeld_moment_muB": 0.0, "highest_filled_and_lowest_empty_level_at_the_sampled_k_points_from_the_vacuum_eV": {"r²SCAN+rVV10": [-5.4, -3.74]}, "atoms_around_the_adatom_A": "W 0.00 0.00 0.00; H -0.14 0.00 1.73; H 0.87 -1.53 -0.08; H 0.88 1.53 -0.08; Si -1.71 0.00 -1.74; C 0.05 0.00 -2.49; Si 0.95 -1.48 -1.81; Si 0.95 1.48 -1.82; H -1.70 -3.05 -0.25; H -1.71 3.05 -0.25; H 3.63 0.00 -0.25; C -2.61 -1.53 -2.37; C -2.61 1.53 -2.37; C 0.08 -3.06 -2.36; C 0.08 3.06 -2.36; Si -1.70 -3.05 -1.75; Si -1.70 3.05 -1.75; C 2.73 -1.54 -2.37; C 2.73 1.54 -2.37; Si 3.61 0.00 -1.74"}, "other site 2": {"energy_over_the_lowest_site_eV": 0.04, "nearest_neighbours_A": "1 H at 1.69, 1 H at 1.75, 1 H at 1.77, 1 Si at 2.43, 1 Si at 2.45, 1 C at 2.46, 1 Si at 2.59", "height_over_the_clean_slab's_outermost_atom_A": 0.26, "most_displaced_atom_of_the_slab": "H, by 2.31 Å, with its neighbours 1 W at 1.75 Å", "adatom's_Bader_charge_e": 0.8, "adatom's_Hirshfeld_moment_muB": 0.0, "highest_filled_and_lowest_empty_level_at_the_sampled_k_points_from_the_vacuum_eV": {"r²SCAN+rVV10": [-5.2, -3.63]}, "atoms_around_the_adatom_A": "W 0.00 0.00 0.00; H 1.61 -0.15 -0.48; H -0.49 -0.23 1.67; H 0.80 1.58 -0.10; Si -1.69 0.11 -1.74; Si 0.93 -1.45 -1.74; C 0.08 0.09 -2.45; Si 0.89 1.61 -1.82; H -1.72 -2.97 -0.25; H -1.74 3.18 -0.25; H 3.69 0.08 -0.26; C -2.61 -1.43 -2.36; C 0.05 -3.00 -2.36; Si -1.72 -2.97 -1.74; C 2.71 -1.46 -2.35; C -2.61 1.63 -2.36; C 2.70 1.63 -2.33; C 0.05 3.17 -2.36; Si -1.73 3.16 -1.73; Si 3.61 0.08 -1.74"}}, "in_the_other_searches": {"PBEsol": {"lowest site": {"nearest_neighbours_A": "2 H at 1.68, 1 H at 1.76, 1 C at 2.44, 1 Si at 2.46, 2 Si at 2.47", "size_of_the_adatom's_moment_muB": 0.0}}}, "clean_surface": {"band_edges_on_a_Γ_centred_3x3_mesh_from_the_vacuum_eV": {"r²SCAN+rVV10": [-6.13, -3.29], "HSE06+D3(BJ)": [-6.49, -3.07]}, "the_same_at_the_k_points_of_the_adatom's_runs,_which_can_miss_the_edges": {"r²SCAN+rVV10": [-6.13, -3.29], "HSE06+D3(BJ)": [-6.49, -3.07]}}, "free_atom": {"moment_muB": {"r²SCAN+rVV10": 6.0, "rev-vdW-DF2": 6.0, "PBEsol": 6.0, "HSE06+D3(BJ)": 6.0}, "note": "Each is that method's lowest state, while the real atom has 4 unpaired electrons (by ASE's table)."}, "notes_on_the_results": {"doubts": ["The search in r²SCAN+rVV10 stopped at its limit of paths or time, with rival routes untraced, so a barrier may be too high.", "In r²SCAN+rVV10 a path between sites that is lower than the hop leads down into a rearranged structure, on the corrected potential. It wasn't counted as a hop, so the atom may well sink or react before it hops, and no rates are given.", "At the lowest site one Si–H bond has gone from 1.49 to 2.08 Å, with that H 1.67 Å from the adatom, and one Si–H bond has gone from 1.49 to 3.97 Å, with that H 1.75 Å from the adatom, and one Si–H bond has gone from 1.49 to 2.09 Å, with that H 1.67 Å from the adatom. So the adsorption energy includes a partial or whole reaction with the surface, and a hop may break and remake such bonds."]}, "run_times": ["r²SCAN+rVV10 relaxation of a clean slab (120 atoms): 69 s on 16 vCPUs (AMD EPYC).", "search for sites and paths on the learned potential PET-MAD-S v1.6.0 (121 atoms): 742 s on 16 vCPUs (AMD EPYC).", "r²SCAN+rVV10 single points that steer the search in the DFT code, 53 runs (121 atoms): 108 to 717 s each on 16 vCPUs (AMD EPYC, AMD EPYC 9755, Intel Xeon, Intel Xeon 6975P-C).", "search for sites and paths on the learned potential PET-MAD-S v1.6.0, corrected to the DFT points so far, 22 runs (121 atoms): 101 to 12,271 s each on 16 vCPUs (AMD EPYC, Intel Xeon).", "r²SCAN+rVV10 points that settle a minimum, and its search for lower states, in the DFT code, 9 runs (121 atoms): 540 to 2,194 s each on 16 vCPUs (AMD EPYC, AMD EPYC 9755, Intel Xeon).", "r²SCAN+rVV10 points that settle a saddle, and its search for lower states, in the DFT code, 6 runs (121 atoms): 185 to 1,254 s each on 16 vCPUs (AMD EPYC, AMD EPYC 9755, Intel Xeon).", "search for sites between the caps, on the learned potential PET-MAD-S v1.6.0 (121 atoms): 61 s on 16 vCPUs (Intel Xeon).", "search for sites between the caps, on the learned potential PET-OMat-S v1.0.0 (121 atoms): 80 s on 16 vCPUs (AMD EPYC).", "r²SCAN+rVV10 single points that steer the search in the DFT code, 15 runs (121 atoms): 11 to 33 s each on one H100.", "r²SCAN+rVV10 points that settle a minimum, and its search for lower states, in the DFT code, 6 runs (121 atoms): 53 to 118 s each on one H100.", "r²SCAN+rVV10 points that settle a saddle, and its search for lower states, in the DFT code, 7 runs (121 atoms): 43 to 88 s each on one H100.", "r²SCAN+rVV10 single point of a clean slab, with the search for lower states, in the DFT code (120 atoms): 82 s on 16 vCPUs (AMD EPYC).", "r²SCAN+rVV10 states of a free atom in the DFT code (1 atoms): 32 s on 8 vCPUs (AMD EPYC).", "r²SCAN+rVV10 single point of a clean slab, for its band edges, in the DFT code (120 atoms): 12 s on one H200.", "rev-vdW-DF2 relaxation of a clean slab, 2 runs (120 atoms): 32 to 186 s each on 16 vCPUs (Intel Xeon, Intel Xeon 6975P-C).", "rev-vdW-DF2 single point of a clean slab, with the search for lower states, in the DFT code (120 atoms): 129 s on 16 vCPUs (Intel Xeon).", "rev-vdW-DF2 states of a free atom in the DFT code (1 atoms): 27 s on 8 vCPUs (AMD EPYC).", "rev-vdW-DF2 points that settle a minimum, and its search for lower states, in the DFT code, 3 runs (121 atoms): 36 to 92 s each on one H100.", "rev-vdW-DF2 single points that steer the search in the DFT code, 20 runs (121 atoms): 15 to 56 s each on one H100.", "rev-vdW-DF2 points that settle a saddle, and its search for lower states, in the DFT code (121 atoms): 80 s on one H100.", "PBEsol relaxation of a clean slab, 2 runs (120 atoms): 14 to 62 s each on 16 vCPUs (AMD EPYC, Intel Xeon 6975P-C).", "PBEsol single point of a clean slab, with the search for lower states, in the DFT code (120 atoms): 102 s on 16 vCPUs (Intel Xeon).", "PBEsol states of a free atom in the DFT code (1 atoms): 14 s on 8 vCPUs (AMD EPYC).", "PBEsol points that settle a minimum, and its search for lower states, in the DFT code, 8 runs (121 atoms): 29 to 73 s each on one H100.", "PBEsol single points that steer the search in the DFT code, 45 runs (121 atoms): 11 to 35 s each on one H100.", "PBEsol points that settle a saddle, and its search for lower states, in the DFT code, 8 runs (121 atoms): 35 to 66 s each on one H100.", "HSE06+D3(BJ) single point of a clean slab, with the search for lower states, in the DFT code (120 atoms): 382 s on 32 vCPUs (AMD EPYC).", "HSE06+D3(BJ) states of a free atom in the DFT code (1 atoms): 36 s on 8 vCPUs (AMD EPYC).", "HSE06+D3(BJ) single point of a clean slab, for its band edges, in the DFT code (120 atoms): 96 s on 32 vCPUs (AMD EPYC 9755).", "HSE06+D3(BJ) single points, with the search for lower states, in the DFT code (121 atoms): 38 s on one H100."]}